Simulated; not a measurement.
{"formula": "RaPb2S3", "space_group": "Immm", "property": "orbital make-up of the electronic states", "method": {"name": "r²SCAN+rVV10, with Löwdin's projections of the states", "program": "our DFT code", "known_error": "In our tests on 61 crystals, our DFT code and VASP agreed within 0.05 eV on a centre and 1 point on a share nine times in ten, but another choice of orbitals often changes a share by 10 to 60% of itself, and typically moves a centre by 0.1 eV, or by 0.3 for an early metal's d and 0.7 for a metal's p."}, "notes": ["Our DFT code projects the states on free atoms' orbitals, made orthogonal by Löwdin's method, and our own script averages over energy, so counts and shares are approximate.", "A shell's centre is the mean energy of the middle 80% of its filled states, over all its element's atoms, and its marks are the means around their 10% and 90% points. Its count includes its share of the bonds, so a formally empty shell has one too.", "Energies are from the valence-band top, and states are counted down to −17 eV. A shell may have gaps between its marks, so its centre is a mean and needn't be a level. Weight in a distant band can pull a mark far out, and the centre too.", "The shares of the highest filled and the lowest empty state are means over any states that are degenerate with them. Those within 0.3 eV can differ, since a flatter band nearby can outweigh that state.", "The rest of the states lies in shells that aren't named, such as most elements' outer s, or in no orbital, as between the atoms. Most metals' empty p shells aren't projected on, so their neighbours' counts and shares take in part of that weight.", "The empty d shell of Ra is projected on for the shares, and not for the counts.", "The d shell of Ra is wide enough to take in part of the neighbours' states, so its weight in the filled states can be too high.", "These states are calculated without spin–orbit coupling, which would split Pb 6p.", "The remaining notes are on the crystal's structure and ground state.", "Nearly all the compounds of Ra from which the hull is built are copies of like elements' compounds, so a missing competing phase is likelier than usual.", "Without spin–orbit coupling, the gap in r²SCAN+rVV10 of a compound of Pb, Bi or Po can be far wider than the real one, as it is in PbTe and Bi₂Te₃.", "With spin–orbit coupling a gap in r²SCAN+rVV10 is usually too narrow, so it needn't be nearer the real one than the gap without."], "structure": {"cell": {"a": 4.325, "b": 6.194, "c": 13.119}, "sites": [["Ra", "2a", 0, 0, 0], ["Pb", "4i", 0, 0, 0.333], ["S", "2d", 0.5, 0, 0.5], ["S", "4j", 0.5, 0, 0.1809]], "relaxed_in": "r²SCAN+rVV10", "starting_structure": "a guess, made by putting other elements into another crystal's structure, with its cell estimated from like compounds, by learned potentials and a fit to DFT's volumes"}, "values": {"filled_shells": {"Pb 6s": {"electrons_per_atom": 2.0, "centre_eV": -6.99, "lower_mark_eV": -8.9, "upper_mark_eV": -1.5}, "Pb 6p": {"electrons_per_atom": 1.6, "centre_eV": null, "lower_mark_eV": null, "upper_mark_eV": -1.5}, "S 3p": {"electrons_per_atom": 4.9, "centre_eV": -1.84, "lower_mark_eV": -4.2, "upper_mark_eV": -0.6}}, "shares_within_0.3_eV_of_the_valence_band_top_percent": {"S 3p": 67, "Pb 6s": 22, "Ra 6d": 6, "Pb 6p": 2, "the rest": 3}, "shares_within_0.3_eV_of_the_conduction_band_bottom_percent": {"Pb 6p": 74, "S 3p": 6, "Ra 6d": 2, "the rest": 17}, "shares_of_the_highest_filled_state_percent": {"S 3p": 67, "Pb 6s": 25, "Ra 6d": 6, "the rest": 2}, "shares_of_the_lowest_empty_state_percent": {"Pb 6p": 83, "S 3p": 1, "the rest": 16}}, "ground_state": {"method": "r²SCAN+rVV10", "program": "our DFT code", "energy_above_hull_meV_per_atom": 27, "magnetic_order": "none"}, "notes_on_the_results": {"notes": ["Part of Pb 6p lies far down, among the s bands, which pull its lower mark down to −12.0 eV, and can pull its centre too, which comes out at −3.61 eV, so neither is given as a value."]}, "run_times": {"this_property": ["Our DFT code, r²SCAN+rVV10 single point with density of states, 2 runs (6 atoms, 6×6×6 k-mesh, 14×14×14 k-mesh for the density of states): 29 to 47 s each on 16 vCPUs (Intel Xeon).", "Of these, the runs added for the analysis of the shells (methods run: r²SCAN+rVV10) used 13 vCPU-minutes.", "Of these, the runs added for the analysis of the band edges (methods run: r²SCAN+rVV10) used 7.7 vCPU-minutes.", "A calculation may also rest on runs that weren't added for it."]}}